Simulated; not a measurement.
{"formula": "Tl3Se2S", "space_group": "Immm", "property": "orbital make-up of the electronic states", "method": {"name": "r²SCAN+rVV10, with Löwdin's projections of the states", "program": "our DFT code", "known_error": "In our tests on 61 crystals, our DFT code and VASP agreed within 0.05 eV on a centre and 1 point on a share nine times in ten, but another choice of orbitals often changes a share by 10 to 60% of itself, and typically moves a centre by 0.1 eV, or by 0.3 for an early metal's d and 0.7 for a metal's p."}, "notes": ["Our DFT code projects the states on free atoms' orbitals, made orthogonal by Löwdin's method, and our own script averages over energy, so counts and shares are approximate.", "A shell's centre is the mean energy of the middle 80% of its filled states, over all its element's atoms, and its marks are the means around their 10% and 90% points. Its count includes its share of the bonds, so a formally empty shell has one too.", "Energies are from the Fermi level, and states are counted down to −17 eV. A shell may have gaps between its marks, so its centre is a mean and needn't be a level. Weight in a distant band can pull a mark far out, and the centre too.", "Densities of states are of both spins, and are converged to about 5%, except beside narrow peaks and in dips. Those at the Fermi level are averaged over about 0.1 eV, so beside a steep edge they take in its tail.", "The rest of the states lies in shells that aren't named, such as most elements' outer s, or in no orbital, as between the atoms.", "These states are calculated without spin–orbit coupling, which would split Se 4p and Tl 6p."], "values": {"filled_shells": {"Tl 6s": {"electrons_per_atom": 1.6, "centre_eV": -5.38, "lower_mark_eV": -7.9, "upper_mark_eV": -0.8}, "Tl 6p": {"electrons_per_atom": 1.3, "centre_eV": null, "lower_mark_eV": null, "upper_mark_eV": -1.5}, "Se 4p": {"electrons_per_atom": 4.4, "centre_eV": -2.86, "lower_mark_eV": -6.3, "upper_mark_eV": -1.1}, "S 3p": {"electrons_per_atom": 4.5, "centre_eV": -2.85, "lower_mark_eV": -6.2, "upper_mark_eV": -1.2}}, "states_at_the_fermi_level_per_eV_per_atom": 0.38, "mean_states_per_eV_per_atom_in_ranges_from_the_fermi_level": {"−1.5 to 0 eV": 0.36, "−0.3 to 0 eV": 0.39, "0 to 0.3 eV": 0.42, "0 to 1.5 eV": 0.33}, "shares_at_the_fermi_level_percent": {"Se 4p": 37, "Tl 6s": 32, "S 3p": 15, "Tl 6p": 11, "the rest": 4}, "states_at_the_fermi_level_per_eV_per_atom_of_its_element": {"Tl 6s": 0.24, "Tl 6p": 0.087, "Se 4p": 0.42, "S 3p": 0.35}}, "structure": {"cell": {"a": 4.102, "b": 6.126, "c": 12.341}, "sites": [["Tl", "2a", 0, 0, 0], ["Tl", "4i", 0, 0, 0.3402], ["Se", "4j", 0.5, 0, 0.1643], ["S", "2d", 0.5, 0, 0.5]], "relaxed_in": "r²SCAN+rVV10", "starting_structure": "a calculated one from the Alexandria database"}, "ground_state": {"method": "r²SCAN+rVV10", "program": "our DFT code", "energy_above_hull_meV_per_atom": 30, "magnetic_order": "none"}, "notes_on_the_results": {"notes": ["Part of Tl 6p lies far down, among the s bands, which pull its lower mark down to −13.5 eV, and can pull its centre too, which comes out at −5.43 eV, so neither is given as a value.", "Within 1.5 eV of the Fermi level the density of states, per eV and atom and averaged over about 0.1 eV, is highest (0.80) at the lower end of that range. Within 1.5 eV of the Fermi level it is lowest (0.055) at the upper end of that range.", "The remaining notes are on the crystal's structure and ground state.", "The crystal's relaxation began in space group C2/c with 12 atoms in the primitive cell, and ended within 0.03 Å of the higher symmetry of space group Immm."]}, "run_times": {"this_property": ["Our DFT code, r²SCAN+rVV10 single point with density of states (6 atoms, 9×9×9 k-mesh, 17×17×17 k-mesh for the density of states): 33 s on 16 vCPUs (Intel Xeon)."]}}